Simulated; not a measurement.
{"formula": "Ag2NiGaF7", "space_group": "Imma", "property": "phonon spectrum", "method": {"name": "harmonic phonons by finite displacements in r²SCAN+U", "program": "Our DFT code for the forces and phonopy 4.13 for the interpolation, with our own scripts for the force constants and sums", "known_error": "In our tests of r²SCAN, 11 of 136 crystals with a measured structure had an imaginary mode, and in 7 crystals whose lowest mode was at 20i to 73i cm⁻¹, VASP's lay within 9 cm⁻¹ of it."}, "notes": ["The force constants are from frozen waves at 5 distinct wavevectors, on a superlattice that is at least 14 Å across.", "The LO–TO splitting is from Born charges and ε∞ found by perturbation theory in our DFT code with PBEsol+U, on the crystal as relaxed in PBEsol+U, with a U of 6.2 eV on Ni, so the longitudinal modes and the highest frequency are less sure than the rest.", "The zone's boundary is listed only where a wave doubles the cell.", "The dispersion's lines are in the reciprocal axes of the conventional cell, and run from Γ up to the wave that doubles the primitive cell. A point with * is interpolated, which is least sure for the lowest branches, and can make a real mode imaginary. At ζ = 0 the longitudinal modes have their shift for that direction.", "A negative frequency is an imaginary one.", "Wavevectors q are in the reciprocal axes of the conventional cell. After ≡ comes the shortest equivalent one.", "The remaining notes are on the crystal's structure and ground state.", "In our tests on five chlorides and bromides, the gap in r²SCAN with a U was up to 1.5 eV too narrow. We have tested no fluoride, whose gap may be several eV too narrow.", "r²SCAN+U can choose the wrong magnetic order, or give one to a crystal that really has none."], "caution": "Some of these results are doubtful; see the notes after them.", "structure": {"cell": {"a": 7.264, "b": 10.22, "c": 7.688}, "sites": [["Ag", "4a", 0, 0, 0], ["Ag", "4c", 0.25, 0.25, 0.25], ["Ni", "4d", 0.25, 0.25, 0.75], ["Ga", "4b", 0, 0, 0.5], ["F", "4e", 0, 0.25, 0.8532], ["F", "8h", 0, 0.0906, 0.2832], ["F", "16j", 0.1892, 0.114, 0.5715]], "relaxed_in": "r²SCAN+U (U = 2.4 eV on Ni)", "starting_structure": "a calculated one from the Materials Cloud three-dimensional crystals database, as copied in the data set Massive Atomic Diversity"}, "values": {"has_imaginary_modes": true, "most_imaginary_frequency_cm-1": -23, "most_imaginary_at": "q = (1/2, 0, 1/2)", "highest_frequency_cm-1": 598, "optical_frequencies_at_gamma_cm-1": [-14, -11, 15, 37, 46, 53, 64, 65, 66, 66, 79, 89, 105, 105, 134, 135, 136, 140, 140, 143, 144, 161, 166, 179, 181, 187, 189, 189, 207, 214, 216, 234, 235, 237, 237, 241, 256, 265, 282, 292, 300, 301, 308, 318, 322, 322, 356, 360, 360, 380, 392, 410, 423, 449, 455, 462, 517, 521, 536, 542, 551, 567, 589], "frequencies_at_zone_boundary_cm-1": {"q = (1/2, 0, 1/2)": [-23, -3, 13, 33, 40, 46, 52, 55, 55, 77, 81, 82, 84, 96, 97, 102, 120, 128, 129, 131, 140, 145, 146, 152, 153, 161, 172, 180, 182, 190, 192, 218, 218, 228, 237, 239, 247, 259, 262, 274, 274, 276, 278, 288, 292, 298, 305, 313, 316, 334, 359, 378, 381, 393, 438, 441, 442, 451, 477, 507, 512, 536, 538, 576, 592, 595], "q = (0, 0, 1) ≡ (0, 1, 0)": [-13, -13, 22, 36, 40, 44, 50, 60, 61, 71, 82, 83, 84, 101, 105, 113, 114, 128, 130, 132, 135, 136, 146, 147, 153, 173, 173, 186, 195, 202, 203, 204, 206, 231, 247, 248, 248, 249, 258, 269, 272, 277, 279, 284, 292, 312, 312, 315, 320, 334, 337, 365, 389, 406, 427, 438, 444, 449, 466, 481, 503, 528, 579, 586, 586, 594], "q = (0, 1/2, 1/2)": [-8, 18, 27, 32, 34, 46, 49, 50, 54, 56, 67, 84, 87, 104, 109, 109, 109, 119, 122, 131, 135, 144, 150, 152, 165, 178, 179, 179, 182, 183, 202, 205, 206, 219, 230, 231, 239, 260, 265, 272, 273, 277, 290, 291, 292, 309, 309, 320, 321, 337, 365, 373, 389, 395, 399, 442, 462, 470, 472, 474, 521, 542, 547, 576, 584, 589], "q = (1/2, 1/2, 0)": [-4, -4, 39, 39, 49, 49, 51, 51, 68, 68, 83, 83, 87, 87, 101, 101, 113, 113, 118, 118, 150, 150, 156, 156, 161, 161, 164, 164, 186, 186, 216, 216, 222, 222, 236, 236, 252, 252, 269, 269, 272, 272, 285, 285, 302, 302, 313, 313, 318, 318, 360, 360, 400, 400, 439, 439, 453, 453, 465, 465, 531, 531, 569, 569, 589, 589]}, "dispersion_cm-1": {"(ζ, 0, 0)": {"ζ = 0": [-13, -11, 0, 0, 0, 15, 37, 46, 53, 64, 65, 66, 66, 79, 89, 105, 113, 134, 135, 136, 140, 140, 143, 144, 161, 166, 181, 185, 187, 189, 189, 207, 214, 232, 234, 235, 237, 241, 253, 256, 265, 282, 292, 300, 301, 308, 318, 322, 322, 356, 360, 380, 384, 392, 410, 423, 449, 455, 492, 517, 521, 536, 542, 567, 579, 589], "ζ = 1/2*": [-22, -9, 10, 31, 43, 52, 57, 61, 64, 67, 79, 79, 86, 96, 102, 103, 107, 109, 123, 136, 137, 139, 146, 157, 161, 162, 174, 181, 186, 187, 201, 208, 220, 232, 235, 242, 246, 257, 264, 264, 275, 276, 285, 297, 301, 303, 305, 309, 316, 331, 344, 370, 392, 410, 435, 437, 446, 460, 467, 479, 510, 536, 568, 576, 580, 597], "ζ = 7/12*": [-22, -9, 13, 32, 45, 51, 58, 59, 66, 66, 80, 82, 89, 98, 101, 105, 109, 111, 125, 133, 137, 137, 147, 157, 160, 166, 172, 184, 187, 187, 204, 208, 221, 228, 237, 243, 243, 259, 264, 269, 270, 273, 288, 297, 300, 302, 304, 312, 313, 330, 342, 367, 392, 409, 440, 443, 446, 459, 462, 471, 508, 534, 572, 579, 580, 598], "ζ = 1": [-13, -13, 22, 36, 40, 44, 50, 60, 61, 71, 82, 83, 84, 101, 105, 113, 114, 128, 130, 132, 135, 136, 146, 147, 153, 173, 173, 186, 195, 202, 203, 204, 206, 231, 247, 248, 248, 249, 258, 269, 272, 277, 279, 284, 292, 312, 312, 315, 320, 334, 337, 365, 389, 406, 427, 438, 444, 449, 466, 481, 503, 528, 579, 586, 586, 594]}, "(0, ζ, 0)": {"ζ = 0": [-14, -11, 0, 0, 0, 15, 43, 46, 53, 64, 65, 66, 66, 89, 89, 105, 105, 134, 135, 140, 140, 141, 143, 144, 161, 166, 179, 181, 187, 189, 198, 207, 214, 216, 234, 235, 237, 237, 241, 256, 281, 292, 300, 301, 308, 318, 319, 322, 328, 356, 360, 360, 380, 392, 410, 423, 450, 455, 462, 521, 536, 542, 551, 565, 567, 589], "ζ = 1/6*": [-14, -9, 2, 15, 25, 27, 44, 45, 53, 64, 65, 65, 68, 87, 92, 105, 113, 129, 134, 136, 139, 141, 142, 144, 166, 167, 173, 176, 188, 198, 199, 206, 214, 216, 232, 233, 236, 239, 246, 255, 280, 290, 300, 300, 306, 317, 321, 321, 328, 356, 358, 359, 382, 393, 408, 425, 452, 454, 462, 519, 523, 550, 555, 566, 569, 589], "ζ = 1/2*": [-13, 9, 27, 36, 39, 46, 47, 51, 61, 64, 65, 69, 87, 90, 104, 116, 118, 120, 120, 133, 134, 142, 144, 148, 158, 158, 175, 179, 196, 196, 201, 208, 221, 225, 225, 236, 244, 247, 254, 264, 274, 282, 288, 292, 307, 308, 315, 325, 329, 342, 350, 360, 393, 399, 403, 432, 450, 460, 468, 488, 511, 542, 571, 578, 579, 589], "ζ = 1": [-13, -13, 22, 36, 40, 44, 50, 60, 61, 71, 82, 83, 84, 101, 105, 113, 114, 128, 130, 132, 135, 136, 146, 147, 153, 173, 173, 186, 195, 202, 203, 204, 206, 231, 247, 248, 248, 249, 258, 269, 272, 277, 279, 284, 292, 312, 312, 315, 320, 334, 337, 365, 389, 406, 427, 438, 444, 449, 466, 481, 503, 528, 579, 586, 586, 594]}, "(0, 0, ζ)": {"ζ = 0": [-14, 0, 0, 0, 15, 22, 37, 53, 53, 64, 65, 66, 67, 79, 89, 105, 110, 134, 135, 136, 140, 140, 143, 154, 161, 170, 179, 181, 187, 189, 189, 207, 214, 216, 235, 237, 237, 241, 243, 256, 265, 282, 299, 300, 301, 308, 318, 322, 322, 360, 360, 380, 384, 392, 410, 423, 449, 462, 491, 517, 536, 542, 542, 551, 567, 589], "ζ = 1/2*": [-7, 23, 26, 29, 40, 41, 46, 46, 54, 61, 63, 84, 100, 104, 106, 107, 110, 112, 117, 133, 141, 143, 148, 152, 165, 168, 175, 179, 188, 194, 195, 209, 211, 221, 233, 240, 245, 249, 257, 259, 266, 284, 285, 289, 291, 306, 314, 327, 330, 340, 355, 377, 379, 403, 404, 436, 451, 458, 484, 500, 509, 536, 554, 578, 579, 590], "ζ = 1": [-13, -13, 22, 36, 40, 44, 50, 60, 61, 71, 82, 83, 84, 101, 105, 113, 114, 128, 130, 132, 135, 136, 146, 147, 153, 173, 173, 186, 195, 202, 203, 204, 206, 231, 247, 248, 248, 249, 258, 269, 272, 277, 279, 284, 292, 312, 312, 315, 320, 334, 337, 365, 389, 406, 427, 438, 444, 449, 466, 481, 503, 528, 579, 586, 586, 594]}}, "density_of_states": {"bin_width_cm-1": 40, "percent_of_modes": [5, 11, 10, 10, 9, 8, 9, 10, 4, 4, 3, 6, 2, 3, 5], "percent_imaginary": 1.9}, "mean_frequency_cm-1": null, "zero_point_energy_meV_per_atom": null, "vibrational_entropy_J_per_K_mol_atoms": null, "isochoric_heat_capacity_J_per_K_mol_atoms": null}, "ground_state": {"method": "r²SCAN+U", "program": "our DFT code", "energy_above_hull_meV_per_atom": 2, "magnetic_order": "antiferromagnetic"}, "notes_on_the_results": {"notes": ["There are imaginary modes at 5 of the 5 wavevectors that were calculated. The lowest calculated mode is 23i cm⁻¹ at q = (1/2, 0, 1/2). It has 50% of its kinetic energy on F and 49% on Ag. F moves furthest. So the crystal would probably distort at 0 K, unless zero-point motion prevents it. Heat can make such a structure stable, which harmonic phonons can't show.", "The optical frequencies at Γ are without the shift of the longitudinal modes, which takes none above the highest.", "The sums over the modes don't count as values, since they need every mode to be real. With every imaginary mode, which is 1.9% of all, taken as a real one of the same size, the sums over the zone give a mean frequency of 243 cm⁻¹, a zero-point energy of 45.1 meV per atom, and at 298 K an entropy of 30.7 and a heat capacity of 21.6 J/(K·mol of atoms).", "The forces are those of its calculated antiferromagnetic order at 0 K."]}, "run_times": {"this_property": ["Our DFT code, r²SCAN+U single point, 93 runs (spin-polarised): from 27 s (22 atoms, 128 k-points) to 3.5 min (44 atoms, 64 k-points) on 16 vCPUs, summing to 3.5 h.", "Our DFT code, PBEsol+U single point (22 atoms, 45 k-points, spin-polarised): 24 s on 4 vCPUs (AMD EPYC).", "Our DFT code, PBEsol+U single point (22 atoms, 5×5×5 k-mesh, spin-polarised): 19 s on 16 vCPUs (AMD EPYC).", "Our DFT code, PBEsol+U relaxation (22 atoms, 45 k-points, spin-polarised, 4 steps): 13 s on 16 vCPUs (Intel Xeon).", "Our DFT code, PBEsol+U single point with band energies, 2 runs (22 atoms, 5×5×5 k-mesh, spin-polarised): 19 s (bands at 25 k-points) and 25 s (bands at 78 k-points) on 16 vCPUs (AMD EPYC).", "Our DFT code, PBEsol+U DFPT permittivity and Born charges with their ground state (22 atoms, 75 k-points, 144-point k-mesh for the field's response in a reduced basis, spin-polarised): 4.5 min on one H100 GPU.", "phonopy, phonon spectrum and thermal properties from given force constants (22 atoms): 8 s on 4 vCPUs (AMD EPYC).", "phonopy, phonon density of states from given force constants (22 atoms): 4 s on 4 vCPUs (AMD EPYC).", "phonopy, phonon dispersion from given force constants (22 atoms): 2 s on 4 vCPUs (AMD EPYC).", "Together these used 56 vCPU-hours and 4.5 min of an H100."]}}